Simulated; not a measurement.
{"formula": "Sr2Mg3Ag", "space_group": "R-3m", "property": "optical response and colour of a metal", "method": {"name": "r²SCAN", "program": "dft", "known_error": "In our tests on 21 metals, its reflectance near 633 nm missed the measured one by 4 percentage points in the median, but by 19 to 28 in copper, TiN and AuAl₂, and in an earlier test by 38 in VN."}, "notes": ["The spectrum is that of independent particles, without local fields or spin–orbit coupling. The free electrons' damping isn't calculated, but taken as 0.1 eV. The transitions between bands are smeared by 0.1 eV, and their lifetimes, which would smooth peaks and dips, are left out.", "A reflectance is a flat surface's at normal incidence, and the colour is that of its mirror reflection in daylight. They and ε are means over polarisations. The film is free-standing and has that mean ε, and the sunlight is AM1.5G. The sphere is far smaller than the wavelength, and a value for a range is a mean over photon energy.", "The lowest plasmon is taken as the first energy at which ε₁ rises through zero with an ε₂ under 2, or under 5 if that zero is sharp. The strongest peak of energy loss can lie far higher. Over 8 eV ε₁ often grazes zero, so the plasmon can be many eV wide, and another zero could have counted. Its energy hasn't been tested against measurement."], "values": {"unscreened_plasma_energy_of_free_electrons_eV": 4.37, "least_unscreened_plasma_energy_over_polarisations_eV": 4.28, "polarisation_of_plasmon_and_onset": "none, as they are those of the mean ε", "lowest_plasmon_eV": 9.02, "interband_onset_eV": null, "reflectance_percent": {"450 nm": 68, "550 nm": 80, "633 nm": 80, "650 nm": 80}, "permittivity_at_633_nm": {"ε1": -14, "ε2": 7.2}, "interband_ε2": {"0.5 eV": 77, "0.75 eV": 35, "1 eV": 33, "1.25 eV": 22, "1.5 eV": 16, "2 eV": 6.6, "3 eV": 3.3, "5 eV": 3.1}, "plasmonic_quality_−ε1/ε2_at_633_nm": 2.0, "colour_CIELAB": {"L*": 91, "a*": -4, "b*": 9, "C*": 10}, "sunlight_absorbed_by_an_opaque_piece_percent": 23, "daylight_through_a_10_nm_film_percent": 48, "width_of_hyperbolic_range_eV": 0.0, "absorption_of_a_small_sphere_in_water_um2_per_um3": {"400 to 700 nm": 45, "700 to 1350 nm": 3.6}, "mean_interband_ε2_from_800_to_2500_nm": 32}, "structure": {"cell": {"a": 6.263, "c": 15.401}, "sites": [["Sr", "6c", 0, 0, 0.3737], ["Mg", "9d", 0.5, 0, 0.5], ["Ag", "3a", 0, 0, 0]], "relaxed_in": "r²SCAN", "starting_structure": "a calculated one from the Alexandria database"}, "ground_state": {"method": "r²SCAN", "program": "dft", "energy_above_hull_meV_per_atom": 44, "magnetic_order": "none"}, "notes_on_the_results": {"notes": ["The free electrons' plasma energy is 4.37 eV (4.4 across c and 4.3 along c). With the transitions between bands, the lowest plasmon lies at 9.02 eV, where the mean ε₁ rises through zero and ε₂, with the free electrons' part, is 0.51.", "Up to 8 eV, the mean ε₂ of the transitions between bands has local peaks of 4.7 at 3.3 eV and 3.4 at 4.8 eV. It is already over 1 at 0.3 eV, the lowest energy that is looked at, so no onset is given. A clear window, in which it stays under 1 just above the plasmon, is looked for only where the plasmon lies under 5 eV.", "At 633 nm, depending on the polarisation, it reflects 81% across c and 78% along c, a contrast of 3 points.", "Between 0.5 and 5 eV, a small sphere of it in water absorbs with its most prominent peak at 2.88 eV, where its cross-section for each volume is 102 μm² per μm³ and ε is −3.7 + 2.8i for the polarisation that absorbs most. By 5 eV that cross-section has risen further, to 136. The sphere's plasmon needs ε₁ near −3.5 and a small ε₂."]}, "run_times": {"this_property": ["r²SCAN single point with independent-particle optics (6 atoms, 7×7×7 k-mesh, 94 bands, k·p interpolation between the k-points): 36 s on 4 vCPUs (AMD EPYC)."]}}